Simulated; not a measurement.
{"formula": "SrCa4Se5", "space_group": "C2/m", "property": "lattice thermal conductivity", "of": {"temperature_K": 300}, "method": {"name": "the phonons' Boltzmann equation with three-phonon, four-phonon and isotope scattering, and wave-like tunnelling between branches, on forces from r²SCAN+rVV10", "program": "The DFT code, phono3py 4.13 and FourPhonon 1.3, with our own scripts for the force constants", "known_error": "In our test of r²SCAN near 300 K on 44 crystals that are bonded in three dimensions, it lay typically 13% above single crystals' measured values and 50% above polycrystals', and one in ten was off by a factor of 2."}, "notes": ["Sr and Ca are ordered here on sites with like surroundings, over which a real sample may mix them at random. The conductivity is the ordered model's. Scattering by disorder is left out, so the disordered alloy's may be several times lower, above all where it mixes unlike masses.", "The conductivity is a mean over directions, for the perfect lattice as it is at 0 K, whether or not that survives to this temperature.", "The force constants were fitted to the forces in 142 randomly displaced supercells, with Born charges found by perturbation theory with r²SCAN.", "The strongest bonds set the cubic forces' share, which says little of a loosely held atom.", "The carriers' medians are weighted by the heat that each mode carries, and that of the free path needn't be the product of the other two. These medians follow whichever modes still carry the heat, so more scattering can raise them.", "Branches are counted from the lowest at each wavevector.", "The phonons' mesh has 1,050 wavevectors, and a listed mode's share of the heat is that of all its equivalent wavevectors together. The modes nearest Γ also stand for the longer waves that the mesh misses, so their shares, and those of the lowest frequencies, depend on the mesh.", "Tunnelling between branches is in the conductivity, and is left out of the shares of the heat and of the medians.", "An element's sites are numbered in the order in which the structure lists them.", "Wavevectors q are in the reciprocal axes of the conventional cell.", "The remaining notes are on the crystal's structure and ground state.", "The gap in r²SCAN+rVV10 is typically 20 to 30% too narrow, by our tests."], "structure": {"cell": {"a": 14.016, "b": 4.225, "c": 10.356, "beta": 119.49}, "sites": [["Sr", "2a", 0, 0, 0], ["Ca", "4i", 0.2005, 0, 0.7968], ["Ca", "4i", 0.4012, 0, 0.5994], ["Se", "2c", 0, 0, 0.5], ["Se", "4i", 0.203, 0, 0.3069], ["Se", "4i", 0.3953, 0, 0.1047]], "relaxed_in": "r²SCAN+rVV10", "starting_structure": "a calculated one from the Alexandria database"}, "values": {"conductivity_W_per_m_K": 8.7, "conductivity_by_axis_W_per_m_K": {"a": 8.5, "b": 10, "c": 8.5}, "principal_conductivities_W_per_m_K": [7.1, 8.9, 10], "isotopically_pure_conductivity_W_per_m_K": 9.2, "conductivity_in_100_nm_grains_W_per_m_K": 5.5, "conductivity_by_axis_within_one_100_nm_grain_W_per_m_K": {"a": 5.4, "b": 6.1, "c": 5.2}, "frequency_below_which_heat_is_carried_in_100_nm_grains_cm-1": {"50%": 87, "90%": 138}, "percent_of_heat_by_the_lowest_three_branches_in_100_nm_grains": 45, "lattice_thermal_diffusivity_mm2_per_s": 5.9, "isochoric_heat_capacity_MJ_per_m3_K": 1.48, "heat_carriers": {"median_free_path_nm": 32, "median_speed_km_per_s": 2.4, "median_lifetime_ps": 14, "percent_of_heat_capacity_that_carries_half_the_heat": 3.1}, "frequency_below_which_heat_is_carried_cm-1": {"50%": 67, "90%": 128}, "percent_of_heat_by_frequency_cm-1": {"0 to 20": 10, "20 to 40": 19, "40 to 60": 16, "60 to 80": 15, "80 to 100": 16, "100 to 120": 12, "120 to 140": 8, "140 to 160": 2, "over 160": 4}, "percent_of_heat_by_branch": {"1": 32, "2": 15, "3": 13, "4": 6, "5": 5, "6": 4, "7 to 30": 25}, "modes_that_carry_the_most_heat": [{"branch": 1, "at": "q = (0, 1/15, 0)", "equivalent_wavevectors": 2, "frequency_cm-1": 14, "speed_km_per_s": 2.6, "lifetime_ps": 790, "percent_of_heat": 3.6}, {"branch": 2, "at": "q = (1/5, 1/15, −1/7)", "equivalent_wavevectors": 4, "frequency_cm-1": 20, "speed_km_per_s": 2.6, "lifetime_ps": 390, "percent_of_heat": 2.8}, {"branch": 1, "at": "q = (1/5, 1/15, −1/7)", "equivalent_wavevectors": 4, "frequency_cm-1": 19, "speed_km_per_s": 2.5, "lifetime_ps": 380, "percent_of_heat": 2.6}, {"branch": 1, "at": "q = (1/5, 0, −1/7)", "equivalent_wavevectors": 2, "frequency_cm-1": 14, "speed_km_per_s": 2.6, "lifetime_ps": 480, "percent_of_heat": 2.1}, {"branch": 1, "at": "q = (1/5, 2/15, −1/7)", "equivalent_wavevectors": 4, "frequency_cm-1": 30, "speed_km_per_s": 2.4, "lifetime_ps": 200, "percent_of_heat": 1.0}, {"branch": 1, "at": "q = (0, 1/15, 2/7)", "equivalent_wavevectors": 4, "frequency_cm-1": 31, "speed_km_per_s": 2.5, "lifetime_ps": 160, "percent_of_heat": 0.9}, {"branch": 1, "at": "q = (0, 2/15, 0)", "equivalent_wavevectors": 2, "frequency_cm-1": 27, "speed_km_per_s": 2.6, "lifetime_ps": 270, "percent_of_heat": 0.8}, {"branch": 1, "at": "q = (2/5, 1/15, 0)", "equivalent_wavevectors": 4, "frequency_cm-1": 32, "speed_km_per_s": 2.5, "lifetime_ps": 140, "percent_of_heat": 0.8}], "heat_capacity_weighted_anharmonic_linewidth_percent_of_frequency": 0.82, "cubic_forces_at_classical_thermal_displacements_percent_of_harmonic": 18, "four_phonon_percent_of_heat_carrying_phonons_scattering": 10, "tunnelling_percent_of_conductivity": 3}, "ground_state": {"method": "r²SCAN+rVV10", "program": "dft", "energy_above_hull_meV_per_atom": 9, "magnetic_order": "none"}, "notes_on_the_results": {"notes": ["The direction of the lowest principal value lies 30° from the normal to b and c.", "The conductivity would be 13% higher without four-phonon scattering, and unchanged in the relaxation-time approximation.", "Our own correction for the longest sound waves, which phono3py's mesh samples poorly, gives 7% of the conductivity.", "The grains' walls are taken to scatter every phonon. The conductivity in grains includes 0.23 W/(m K) of tunnelling, which was calculated again with the walls' scattering added to the modes' widths. The values by axis within one grain include tunnelling.", "By the fitted force constants, the lowest optical mode at Γ is 81 cm⁻¹, moving the atoms mostly along b, with 57% of its kinetic energy on Se (23% on Se3 and 22% on Se1), 29% on Sr and 14% on Ca (14% on Ca2); and the lowest mode of the waves that double the cell, at q = (0, 0, 1/2), is 47 cm⁻¹, moving the atoms mostly along b, with 55% of its kinetic energy on Se (42% on Se3 and 13% on Se2), 29% on Sr and 16% on Ca (14% on Ca1). A mode can be low because its atoms are heavy, so these shares needn't show which atom is held most loosely.", "A separate calculation of its harmonic spectrum, by frozen waves, found no imaginary mode at its own wavevectors."]}, "run_times": {"this_property": ["Drawing of randomly displaced supercells: 1 s on 4 vCPUs (AMD EPYC).", "r²SCAN+rVV10 single point, 146 runs: from 6 s (30 atoms, 12 k-points) to 43 s (50 atoms, 24 k-points) on 16 vCPUs (AMD EPYC), summing to 34 min.", "r²SCAN DFPT permittivity and Born charges with their ground state (10 atoms, 36 k-points, further k-points of its own for the field's response): 21 s on 16 vCPUs (AMD EPYC).", "phono3py and FourPhonon, phonon Boltzmann transport with three-phonon scattering and randomly sampled four-phonon processes, after a fit of force constants to given forces (10 atoms, 1,050 three-phonon q-points): 8.9 min on 16 vCPUs (AMD EPYC).", "Together these used 12 vCPU-hours."]}}